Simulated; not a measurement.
{"formula": "Pd3AuSn2", "space_group": "Pmc2_1", "property": "Mössbauer parameters", "of": {"nucleus": "197Au"}, "method": {"name": "r²SCAN", "program": "dft", "known_error": "Those of linear gold(I) were 11 to 38% too small, and those of square-planar gold(III) up to 1.9 mm/s off, most of all where the measured one is near zero."}, "notes": ["Spin–orbit coupling is left out, which can move the gradients at and beside Au and Sn. In our tests it moved some heavy elements' by next to nothing, and Bi's in Bi₂Se₃ by over half."], "caution": "The crystal's structure or ground state is in some doubt; see the notes after the results.", "values": {"sites": {"Au": {"isomer_shift_mm_per_s": null, "quadrupole_splitting_mm_per_s": -0.63, "Vzz_1e21_V_per_m2": -5.67, "asymmetry": 0.49, "Vzz_axis": "towards a neighbouring Au"}}}, "structure": {"cell": {"a": 4.488, "b": 8.234, "c": 5.666}, "sites": [["Pd", "2a", 0, 0.0367, 0], ["Pd", "2a", 0, 0.3119, 0.3399], ["Pd", "2b", 0.5, 0.1921, 0.7163], ["Au", "2b", 0.5, 0.4653, 0.0776], ["Sn", "2a", 0, 0.3477, 0.8246], ["Sn", "2b", 0.5, 0.1309, 0.2497]], "relaxed_in": "r²SCAN", "starting_structure": "a calculated one from the Alexandria database"}, "ground_state": {"method": "r²SCAN", "program": "dft", "energy_above_hull_meV_per_atom": 60, "magnetic_order": "none"}, "notes_on_the_results": {"notes": ["The parameters are for atoms at rest. Velocities are for the γ ray of 77.3 keV. The splitting has the sign of eQVzz, for the ground level's tabulated quadrupole moment Q of +547 mb (Stone, IAEA, INDC(NDS)-0833, 2021).", "At Au the isomer shift comes out as +0.24 mm/s.", "At Au, a coarser mesh of k-points changes the quadrupole splitting by 0.04 mm/s.", "By Löwdin's projections in the DFT code, Au's d orbitals hold 9.69 electrons, and dxy + dx²−y² − (dxz + dyz)/2 − dz² is 0.00, with z along the axis of Vzz. These counts move charge from anions to cations, so they compare only between sites with like neighbours, and to about 0.03 electron. A positive imbalance makes Vzz more positive, but uneven p orbitals, which aren't counted, often outweigh it.", "The isomer shift is against a source in Pt, from the density at the nucleus by a straight line that is fitted to the measured shifts of 12 sites. It misses those by nearly a fifth of their range, so the shift isn't given as a value.", "The remaining notes are on the crystal's structure and ground state.", "Another structure of this formula, one from the Materials Project in space group P-3m1, lies 14 meV per atom below the crystal."]}, "run_times": {"this_property": ["r²SCAN single point with electric field gradients (12 atoms, 924 k-points): 6.3 min on 4 vCPUs (Intel Xeon).", "r²SCAN single point with electric field gradients on a coarser k-mesh as a check (12 atoms, 450 k-points): 75 s on 4 vCPUs (Intel Xeon).", "r²SCAN single point (12 atoms, 450 k-points): 21 s on 16 vCPUs (AMD EPYC).", "Together these used 36 vCPU-minutes."]}}